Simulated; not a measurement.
{"formula": "Tl2Se3", "space_group": "C2/c", "property": "electric field gradients and quadrupole couplings", "method": {"name": "r²SCAN+rVV10", "program": "dft", "known_error": "In our tests on 74 crystals, 83 quadrupole couplings of various elements lay typically 10% from the measured ones, and within 25% four times in five, though small ones can be far off."}, "notes": ["The gradients are for atoms at rest. Vzz is the tensor's principal value of largest size. A site's number counts its element's sites in the structure's order.", "Spin–orbit coupling is left out, which can move the gradients at and beside Tl. In our tests it moved some heavy elements' by next to nothing, and Bi's in Bi₂Se₃ by over half.", "We haven't compared a gradient at Tl with measurement, so the known error doesn't cover it.", "The remaining notes are on the crystal's structure and ground state.", "Without spin–orbit coupling, a narrow gap in r²SCAN+rVV10 of a compound of Sb, Te, Hg or Tl can be too wide as well as too narrow."], "caution": "The crystal's structure or ground state is in some doubt; see the notes after the results.", "values": {"sites": {"Tl": {"Vzz_1e21_V_per_m2": -11.4, "asymmetry": 0.32}, "Se1": {"Vzz_1e21_V_per_m2": 62.0, "asymmetry": 0.05, "Vzz_axis": "towards a neighbouring Se"}, "Se2": {"Vzz_1e21_V_per_m2": 43.4, "asymmetry": 0.76, "Vzz_axis": "towards a neighbouring Se"}}}, "structure": {"cell": {"a": 12.503, "b": 6.338, "c": 7.442, "beta": 110.74}, "sites": [["Tl", "8f", 0.1104, 0.1724, 0.4719], ["Se", "4e", 0, 0.644, 0.25], ["Se", "8f", 0.1869, 0.3373, 0.0648]], "relaxed_in": "r²SCAN+rVV10", "starting_structure": "a calculated one from the Materials Project"}, "ground_state": {"method": "r²SCAN+rVV10", "program": "dft", "energy_above_hull_meV_per_atom": 36, "magnetic_order": "none"}, "notes_on_the_results": {"notes": ["By Löwdin's projections, Se1's p orbital along the axis of Vzz holds 0.97 electrons, and the two across it 1.63 each on average; Se2's p orbital along the axis of Vzz holds 1.06 electrons, and the two across it 1.56 each on average. These counts move charge from anions to cations, so they compare only between sites with like neighbours, and to about 0.03 electron. In our tests such counts followed large changes of a gradient, but not always those of about 10%.", "The remaining notes are on the crystal's structure and ground state.", "Learned potentials relaxed some other structures of this formula and put them higher, and DFT didn't calculate them, so one may still be lower."]}, "run_times": {"this_property": ["r²SCAN+rVV10 single point with electric field gradients (10 atoms, 135 k-points): 20 s on 4 vCPUs (AMD EPYC).", "r²SCAN+rVV10 single point (10 atoms, 135 k-points): 48 s on 4 vCPUs (AMD EPYC).", "Together these used 4.5 vCPU-minutes."]}}